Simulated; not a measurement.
{"formula": "CuScS2", "space_group": "C2/m", "property": "lattice thermal conductivity", "of": {"temperature_K": 600}, "method": {"name": "the phonons' Boltzmann equation with three-phonon, four-phonon and isotope scattering, and wave-like tunnelling between branches, on forces from r²SCAN", "program": "The DFT code, phono3py 4.13 and FourPhonon 1.3, with our own scripts for the force constants", "known_error": "In our test of r²SCAN near 300 K on 7 crystals with such strongly damped phonons, it was typically a factor of 1.4 from the measured value, and mostly too low."}, "notes": ["The crystal is taken as perfectly ordered, and any mixing of its elements on one kind of site, as in a solid solution, would usually lower the conductivity, and greatly if their masses differ widely.", "The conductivity is a mean over directions, for the perfect lattice as it is at 0 K, whether or not that survives to this temperature.", "The force constants were fitted to the forces in 178 randomly displaced supercells, with Born charges found by perturbation theory with r²SCAN.", "The strongest bonds set the cubic forces' share, which says little of a loosely held atom.", "The carriers' medians are weighted by the heat that each mode carries, and that of the free path needn't be the product of the other two. These medians follow whichever modes still carry the heat, so more scattering can raise them.", "Branches are counted from the lowest at each wavevector.", "The phonons' mesh has 1,350 wavevectors, and a listed mode's share of the heat is that of all its equivalent wavevectors together. The modes nearest Γ also stand for the longer waves that the mesh misses, so their shares, and those of the lowest frequencies, depend on the mesh. The four-phonon rates are sampled at random, so the lifetime and share of a mode that is scattered mostly that way can be far off.", "Tunnelling between branches is in the conductivity, and is left out of the shares of the heat and of the medians.", "An element's sites are numbered in the order in which the structure lists them.", "Wavevectors q are in the reciprocal axes of the conventional cell.", "The remaining notes are on the crystal's structure and ground state.", "r²SCAN puts Cu's and Ag's filled d levels too high, so such a compound's gap is typically 0.6 to 1.1 eV too narrow, and can close."], "caution": "Some of these results are doubtful; see the notes after them.", "values": {"conductivity_W_per_m_K": 1.6, "conductivity_by_axis_W_per_m_K": {"a": 1.6, "b": 1.9, "c": 1.4}, "principal_conductivities_W_per_m_K": [1.3, 1.6, 1.9], "isotopically_pure_conductivity_W_per_m_K": 1.6, "conductivity_in_100_nm_grains_W_per_m_K": 1.2, "conductivity_by_axis_within_one_100_nm_grain_W_per_m_K": {"a": 1.1, "b": 1.6, "c": 1.1}, "frequency_below_which_heat_is_carried_in_100_nm_grains_cm-1": {"50%": 54, "90%": 162}, "percent_of_heat_by_the_lowest_three_branches_in_100_nm_grains": 79, "lattice_thermal_diffusivity_mm2_per_s": 0.72, "isochoric_heat_capacity_MJ_per_m3_K": 2.22, "heat_carriers": {"median_free_path_nm": 21, "median_speed_km_per_s": 2.8, "median_lifetime_ps": 5.9, "percent_of_heat_capacity_that_carries_half_the_heat": 0.35}, "frequency_below_which_heat_is_carried_cm-1": {"50%": 45, "90%": 137}, "percent_of_heat_by_frequency_cm-1": {"0 to 25": 19, "25 to 50": 38, "50 to 75": 21, "75 to 100": 7, "100 to 125": 3, "125 to 150": 3, "150 to 175": 2, "175 to 200": 1, "200 to 225": 1, "225 to 250": 1, "over 250": 4}, "percent_of_heat_by_branch": {"1": 34, "2": 29, "3": 22, "4": 1, "5": 1, "6": 1, "7 to 24": 12}, "modes_that_carry_the_most_heat": [{"branch": 1, "at": "q = (1/5, 0, 0)", "equivalent_wavevectors": 2, "frequency_cm-1": 15, "speed_km_per_s": 2.8, "lifetime_ps": 120, "percent_of_heat": 4.9}, {"branch": 3, "at": "q = (1/5, 0, 0)", "equivalent_wavevectors": 2, "frequency_cm-1": 33, "speed_km_per_s": 6.0, "lifetime_ps": 21, "percent_of_heat": 3.9}, {"branch": 1, "at": "q = (0, 0, 1/9)", "equivalent_wavevectors": 2, "frequency_cm-1": 19, "speed_km_per_s": 3.0, "lifetime_ps": 64, "percent_of_heat": 3.5}, {"branch": 1, "at": "q = (0, 1/15, 0)", "equivalent_wavevectors": 2, "frequency_cm-1": 16, "speed_km_per_s": 2.7, "lifetime_ps": 69, "percent_of_heat": 3.2}, {"branch": 2, "at": "q = (1/5, 0, −1/9)", "equivalent_wavevectors": 2, "frequency_cm-1": 22, "speed_km_per_s": 3.4, "lifetime_ps": 37, "percent_of_heat": 2.6}, {"branch": 3, "at": "q = (1/5, 0, −1/9)", "equivalent_wavevectors": 2, "frequency_cm-1": 34, "speed_km_per_s": 5.3, "lifetime_ps": 14, "percent_of_heat": 2.4}, {"branch": 2, "at": "q = (0, 1/15, 0)", "equivalent_wavevectors": 2, "frequency_cm-1": 22, "speed_km_per_s": 3.6, "lifetime_ps": 28, "percent_of_heat": 2.2}, {"branch": 3, "at": "q = (0, 1/15, 0)", "equivalent_wavevectors": 2, "frequency_cm-1": 38, "speed_km_per_s": 6.1, "lifetime_ps": 9.2, "percent_of_heat": 2.1}], "heat_capacity_weighted_anharmonic_linewidth_percent_of_frequency": 7.8, "cubic_forces_at_classical_thermal_displacements_percent_of_harmonic": 30, "four_phonon_percent_of_heat_carrying_phonons_scattering": 21, "tunnelling_percent_of_conductivity": 18}, "structure": {"cell": {"a": 13.703, "b": 3.73, "c": 6.441, "beta": 118.02}, "sites": [["Cu", "4i", 0.0573, 0, 0.3806], ["Sc", "4i", 0.2522, 0, 0.2557], ["S", "4i", 0.1316, 0, 0.7979], ["S", "4i", 0.3713, 0, 0.7061]], "relaxed_in": "r²SCAN", "starting_structure": "a guess, made by putting other elements into another crystal's structure, and relaxing or resizing it with learned potentials"}, "ground_state": {"method": "r²SCAN", "program": "dft", "energy_above_hull_meV_per_atom": 0, "magnetic_order": "none"}, "notes_on_the_results": {"notes": ["The direction of the lowest principal value lies 13° from the normal to a and b.", "The conductivity would be 26% higher without four-phonon scattering, and 1% lower in the relaxation-time approximation.", "Our own correction for the longest sound waves, which phono3py's mesh samples poorly, gives 14% of the conductivity.", "The grains' walls are taken to scatter every phonon. The conductivity in grains includes 0.29 W/(m K) of tunnelling, which was calculated again with the walls' scattering added to the modes' widths. The values by axis within one grain include tunnelling.", "Tunnelling isn't calculated again for the mean values without four-phonon scattering and with one isotope of each element, but is held at 0.29 W/(m K).", "By the fitted force constants, the lowest optical mode at Γ is 88 cm⁻¹, moving the atoms mostly along b, with 85% of its kinetic energy on Cu and 12% on S (11% on S2); and the lowest mode of the waves that double the cell, at the zone-boundary point q = (1, 0, 0), is 49 cm⁻¹, moving the atoms mostly along b, with 46% of its kinetic energy on Cu, 30% on S (17% on S2 and 13% on S1) and 24% on Sc. A mode can be low because its atoms are heavy, so these shares needn't show which atom is held most loosely.", "At 600 K its phonons are strongly damped. Heat then also shifts their frequencies, which is left out, and can change the value by a third or more.", "A separate calculation of its harmonic spectrum, by frozen waves, found no imaginary mode at its own wavevectors."]}, "run_times": {"this_property": ["Drawing of randomly displaced supercells: 1 s on 4 vCPUs (Intel Xeon).", "r²SCAN single point, 90 runs: from 13 s (24 atoms, 15 k-points) to 32 s (32 atoms, 15 k-points) on 4 vCPUs (AMD EPYC), summing to 33 min.", "r²SCAN single point, 92 runs: from 7 s (40 atoms, 12 k-points) to 21 s (40 atoms, 32 k-points) on 16 vCPUs (AMD EPYC), summing to 16 min.", "r²SCAN DFPT permittivity and Born charges with their ground state (8 atoms, 160 k-points, further k-points of its own for the field's response): 27 s on 16 vCPUs (AMD EPYC).", "phono3py and FourPhonon, phonon Boltzmann transport with three-phonon scattering and randomly sampled four-phonon processes, after a fit of force constants to given forces (8 atoms, 1,350 three-phonon q-points): 8.2 min on 16 vCPUs (AMD EPYC).", "Together these used 8.8 vCPU-hours."]}}